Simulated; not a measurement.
{"material": "amorphous Ti₅₆Ta₃₇Lu₇ oxide", "nominal_atomic_percent": {"Lu": 2.22, "O": 68.25, "Ta": 11.75, "Ti": 17.78}, "how_its_cells_were_made": "The learned potential PET-MAD-S 1.6 cooled 6 melts of about 101 atoms (starting temperature 3500 to 4200 K) at 78 to 93 K/ps, with its pressure corrected to DFT's, to 45% of their starting temperature, and then to 300 K in a few ps. VASP, in r²SCAN+rVV10 without spin, then relaxed each glass's atoms and volume at 0 K. Springs kept the hot anions from pairing. So fast a quench leaves more disorder than a real glass has, and the composition may really crystallise or unmix.", "cells": 6, "density": {"method": "The volume that VASP's r²SCAN+rVV10 gave after the learned potential's quench.", "known_error": "It was 4% from the measured density (root mean square) in 45 oxide glasses and dense films.", "g_per_cm3": 5.92}, "thermal_conductivity": {"method": "Calculated by the harmonic theory of Allen and Feldman, in r²SCAN+rVV10 without spin, by our plane-wave PAW DFT code. That relaxed each cell's atoms again at its volume, to 0.003 eV/Å, and found its force constants by perturbation theory, at 500 eV and Γ. They were interpolated to 4×4×4 wavevectors, with the long-ranged forces of the Born charges. A mode's diffusivity sums its couplings to the others by the heat flux, and we gave that sum's delta function a Gaussian's standard deviation of 1.1 to 1.2 meV, which is four spacings of the lower half of the modes. The modes have Bose–Einstein statistics, and the structure is frozen at every temperature. Anharmonicity, the long free paths of sound waves, any electrons' heat and a film's interfaces are left out.", "known_error": "It usually reads low, and it failed its check on films. For about 55 bulk oxide glasses at room temperature, it gave a median 0.8 of the measured value, and 0.65 to 1.1 for eight in ten. About a quarter of those were measured as diffusivities, which we multiplied by our own heat capacities. For 19 oxide and nitride films the median was 0.8 too, but that range was 0.5 to 1.6, and it predicted the changes between one laboratory's films no better than assuming none. In–Zn and In–Ga–Zn oxides read 0.45 to 0.75, and no oxide of Hf or Zr could be checked. Other temperatures are nearly unchecked, and the cold values can be much lower still, as Si₃N₄'s was at 100 K.", "numerical_tests": "In tests on three to fourteen oxide cells each, other k-points, a higher cutoff or HSE06 moved the value at 300 K by under 2%. Twice the atoms moved Al₂O₃'s by 2%, and SiO₂'s by −1 ± 8%. VASP's force constants, with our own sum, agreed within 3% in two cells.", "cautions": ["Some of these results are doubtful; see the notes after them."], "at_300_k_w_per_m_k": 0.832, "its_standard_error_over_the_cells": 0.03, "by_cell_at_300_k_w_per_m_k": {"1": 0.826, "2": 0.755, "3": 0.961, "4": 0.814, "5": 0.836, "6": 0.803}, "thermal_diffusivity_at_300_k_mm2_per_s": 0.343, "by_temperature_w_per_m_k": {"100 K": 0.391, "150 K": 0.554, "200 K": 0.676, "250 K": 0.766, "300 K": 0.832, "400 K": 0.918, "500 K": 0.968, "600 K": 0.999}, "notes_on_the_results": {"cautions": ["In cells 3 and 5, some interpolated modes away from Γ are imaginary, and are left out.", "In cell 3, halving or doubling the Gaussian changes the value at 100 K by 12%."]}}, "minimum_thermal_conductivity": {"method": "Cahill and Pohl's formula, for comparison, with the speeds of sound from Voigt's averages of VASP's r²SCAN+rVV10 elastic constants. For those a learned potential proposed how the ions follow a strain.", "known_error": "For about 75 oxides and nitrides, the value at 300 K was a median 1.0 times the measured one, and 0.7 to 1.6 for eight in ten. Such cells' Young's moduli average about a fifth under the measured ones, so the speeds are probably a tenth low.", "longitudinal_and_transverse_speeds_km_per_s": [4.68, 2.51], "at_300_k_w_per_m_k": 0.91, "at_high_temperature_w_per_m_k": 1.0}, "thermodynamics": {"method": "Our harmonic sums over the same r²SCAN+rVV10 modes of our DFT code, at constant volume.", "known_error": "They weren't checked against measurements. They leave out anharmonicity, expansion, the glass transition and the configurational entropy.", "heat_capacity_j_per_g_k": {"100 K": 0.162, "150 K": 0.249, "200 K": 0.318, "250 K": 0.371, "300 K": 0.41, "400 K": 0.462, "500 K": 0.492, "600 K": 0.511}, "vibrational_entropy_at_300_k_j_per_k_and_mole_of_atoms": 18.7, "zero_point_energy_mev_per_atom": 73.2}, "vibrations": {"method": "Our sums over the same harmonic r²SCAN+rVV10 modes and Allen–Feldman diffusivities of our DFT code, with the cells pooled. A participation ratio is 1 where all atoms share a mode's energy equally.", "known_error": "They weren't checked against measurements. In four cells of various glasses, VASP's wavenumbers agreed within about 5 cm⁻¹ (root mean square). So small a cell describes the lowest band poorly, and overstates a localised mode's participation ratio.", "columns": ["per cent of the modes", "their mean diffusivity in mm²/s", "per cent of the conductivity at 300 K", "their mean participation ratio at Γ", "per cent of the infrared intensity at Γ, by the Born charges of every cell"], "by_wavenumber_per_cm": {"0 to 100": [8.4, 0.563, 18.7, 0.21, 0.6], "100 to 200": [16.0, 0.367, 22.4, 0.36, 3.9], "200 to 300": [16.9, 0.345, 20.7, 0.43, 12.4], "300 to 400": [14.4, 0.314, 14.5, 0.4, 16.3], "400 to 500": [13.2, 0.25, 9.0, 0.35, 17.9], "500 to 600": [10.5, 0.259, 6.3, 0.29, 21.1], "600 to 700": [8.8, 0.248, 4.2, 0.27, 16.5], "700 to 800": [4.6, 0.297, 2.0, 0.24, 5.3], "800 to 900": [4.9, 0.318, 1.8, 0.23, 4.4], "900 to 1000": [2.3, 0.199, 0.4, 0.12, 1.6], "1000 to 1100": [0.1, 0.008, 0.0, 0.06, 0.0]}}, "dielectric_response": {"method": "Perturbation theory in r²SCAN+rVV10 by our DFT code, on a shifted 2×2×2 mesh, with the ions' part from the harmonic modes at Γ. One soft mode can dominate that part in a cell, so these are medians over every cell.", "known_error": "These weren't themselves checked against measurements. In 356 oxide cells both constants were a median 2% above those of a method in VASP, whose static constant erred by about 25% against measured oxides. That one was 1.6 to 1.8 times too high for five of nine films with much La or Zr, and only 0.4 to 0.6 of the four highest measured constants, those of Nb₂O₅, SrTa₂O₆, LaLuO₃ and a bismuth borate.", "electronic_dielectric_constant": 4.82, "static_dielectric_constant": 21.6, "mean_born_charges_e": {"Lu": 4.05, "O": -2.53, "Ta": 6.28, "Ti": 5.03}}, "run_times": ["r²SCAN+rVV10 relaxation, perturbation theory with a field and Allen–Feldman sums in our DFT code, 6 runs (100 to 101 atoms): 499 to 674 s each on 16 vCPUs (AMD EPYC)."]}